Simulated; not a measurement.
{"formula": "V3W3Cr2", "space_group": "Immm", "property": "relaxed structure and formation energy", "method": {"name": "r²SCAN", "program": "dft", "known_error": "On magnetic metals in our tests, it missed measured formation enthalpies by 0.08 eV per atom and volumes by 2% on average. Its competing phases and elements may have used any of our builds. Put on one zero, their energies agreed within 0.13 meV per atom in nine of ten, but about one magnetic run in fifty ended in another state."}, "notes": ["A learned potential took the relaxation's first steps, and DFT finished it. No distortion of lower symmetry was looked for, except any that an order of spins or orbitals brings, so the crystal may be unstable against one.", "The values with spin–orbit coupling rest on a further run, with no atom moved and the spins started along c. All the others leave it out.", "The hull is built from a list of measured and predicted phases of these elements, in the same method. Most of those were relaxed by a learned potential and then loosely by DFT, which in a few left the potential's cell as it was.", "In our tests the cohesive energies of 22 transition metals missed by 0.4 eV per atom on average, and a compound carries its elements' errors in proportion.", "The states at the Fermi level are averaged over about 0.1 eV.", "A label such as V1 counts that element's sites, in the structure's order.", "The formation energy is relative to bcc V, bcc W and antiferromagnetic bcc Cr.", "Our list of phases has no other structure of this formula, so none was compared.", "r²SCAN puts the magnetic metals Cr, Fe and Co too low in energy beside many of their compounds, so one that has been made can seem unstable, most of all where that element is among its competing phases. In our tests, the formation energies of CoSb, Co₂P, Zr₂Co, HfCo₂, FeGe, FeSi and Cr₃Si lay about 0.1 to 0.2 eV per atom above measured ones, but those of Pt's alloys with Cr or Fe (CrPt₃, FePt, FePt₃ and Fe₃Pt) lay about as far below."], "caution": "Some of these results are doubtful; see the notes after them.", "structure": {"cell": {"a": 4.242, "b": 4.297, "c": 12.145}, "sites": [["V", "2a", 0, 0, 0], ["V", "4j", 0.5, 0, 0.3718], ["W", "2c", 0.5, 0.5, 0], ["W", "4j", 0.5, 0, 0.1299], ["Cr", "4i", 0, 0, 0.2491]], "relaxed_in": "r²SCAN", "before_relaxation": {"source": "a calculated one from the Alexandria database", "space_group": "Immm", "cell": {"a": 4.275, "b": 4.325, "c": 12.141}, "sites": [["V", "2a", 0, 0, 0], ["V", "4j", 0.5, 0, 0.3719], ["W", "2c", 0.5, 0.5, 0], ["W", "4j", 0.5, 0, 0.1302], ["Cr", "4i", 0, 0, 0.249]]}}, "values": {"formation_energy_eV_per_atom": 0.003, "energy_above_hull_meV_per_atom": 65, "cohesive_energy_eV_per_atom": 5.61, "band_gap_eV": 0.0, "states_at_fermi_level_per_eV_per_atom": 0.57, "unenhanced_sommerfeld_coefficient_mJ_per_K2_per_mol_of_atoms": 1.34, "density_g_per_cm3": 12.13, "volume_Å3_per_atom": 13.84, "magnetic_order": "antiferromagnetic", "kind_of_order_is_decided_in_this_method": false, "net_moment_μB_per_formula_unit": 0.0, "formation_energy_with_spin_orbit_eV_per_atom": 0.012, "band_gap_with_spin_orbit_eV": 0.0, "states_at_fermi_level_with_spin_orbit_per_eV_per_atom": 0.56, "dimensions_of_bonding": 3, "is_polar": false, "nearest_neighbours_Å": {"W–Cr": 2.57, "V–Cr": 2.59, "V–W": 2.63}, "neighbours": {"V1": "8 W (4 at 2.64 and 4 at 3.02 Å), 4 V at 2.65 Å and 2 Cr at 3.03 Å", "V2": "4 Cr (2 at 2.59 and 2 at 2.60 Å), 7 W (2 at 2.63, 1 at 2.94 and 4 at 3.02 Å) and 3 V (2 at 2.65 and 1 at 3.11 Å)", "W1": "8 V (4 at 2.63 and 4 at 3.02 Å), 4 W at 2.67 Å and 2 Cr at 3.05 Å", "W2": "4 Cr (2 at 2.57 and 2 at 2.60 Å), 7 V (2 at 2.64, 1 at 2.94 and 4 at 3.02 Å) and 3 W (2 at 2.67 and 1 at 3.16 Å)", "Cr": "5 W (2 at 2.57, 2 at 2.60 and 1 at 3.05 Å), 5 V (2 at 2.59, 2 at 2.60 and 1 at 3.03 Å) and 4 Cr at 3.02 Å"}, "lowest_mixture_of_other_formulas": [{"formula": "VW", "space_group": "Imma", "share_of_atoms": 0.75, "formation_energy_eV_per_atom": -0.083, "structure_is_from": "OQMD"}, {"formula": "Cr", "share_of_atoms": 0.25}], "energy_above_that_mixture_meV_per_atom": 65}, "notes_on_the_results": {"notes": ["The magnetic order is undecided, since the lowest states are too close to rank with confidence. DFT often gives a metal weak moments that the real one lacks, so this one's may not be real."]}, "run_times": {"relaxation_and_ground_state": ["The learned potential PET-OMat, first guess at the structure, which DFT may not use (8 atoms): 9 s on 4 vCPUs (AMD EPYC).", "r²SCAN single point, 7 runs (8 atoms): from 12 s (288 k-points, light settings) to 33 s (243 k-points, spin-polarised, light settings) on 4 vCPUs (AMD EPYC), summing to 2.5 min.", "r²SCAN single point, 13 runs (16 atoms, spin-polarised): from 15 s (144 k-points, light settings) to 41 s (384 k-points) on 16 vCPUs (AMD EPYC), summing to 4.9 min.", "r²SCAN relaxation, 7 runs: from 9 s (8 atoms, 432 k-points, 6 steps) to 84 s (16 atoms, 384 k-points, spin-polarised, 6 steps) on 16 vCPUs (AMD EPYC), summing to 4.9 min.", "r²SCAN single point, 2 runs (8 atoms, spin-polarised, light settings): 50 s (243 k-points) and 68 s (256 k-points) on 4 vCPUs (AMD EPYC).", "r²SCAN single point with band energies (16 atoms, 384 k-points, bands at 207 k-points, spin-polarised): 59 s on 16 vCPUs (AMD EPYC).", "r²SCAN single point with density of states (16 atoms, 96 k-points, 768-point k-mesh for the density of states, spin-polarised): 34 s on 16 vCPUs (AMD EPYC).", "r²SCAN+SOC single point with density of states (16 atoms, 96 k-points, 768-point k-mesh for the density of states): 2.0 min on 16 vCPUs (AMD EPYC).", "Together these used 3.8 vCPU-hours."]}}